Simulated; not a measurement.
{"series": "Ions by the loss of CO from M(CO)3(NO), in the gas", "what_changes": "the central atom, M", "about": "These values are gathered from the members' own records, and the series may have further members that aren't given here. A pair of members is compared in the methods that have both. The methods disagree on it if two put it in opposite orders, each by more than any stated margin, and it's otherwise too close to tell if one is within that margin. Signs are counted likewise. A percentage is null where the mean size is within the margin. Agreement between methods doesn't show that they're right.", "quantities": [{"quantity": "the threshold at 0 K of dissociative ionisation, in eV", "methods_and_checks": ["A threshold is the least energy that an electron has to bring for the parts at rest, with no barrier or resonance calculated, and a negative one means that the step gives out energy. Single points in PySCF, in a triple-zeta basis with diffuse functions (quadruple zeta for CCSD(T)), on ωB97X-D3(BJ) structures, with a shared spin–orbit shift and, unless the value is vertical, zero-point energy. A member may never have been made. Each ion has the lowest form that any start reached. Other isomers weren't searched for, and may lie lower. The check that follows covers only the members that are marked as within it. On 16 measured thresholds of dissociative ionisation (of halomethanes, three hydrides and three carbonyls), ωB97M-V is off by a mean of 0.25 eV (2.1%), which passes the limit of 3% that was set beforehand, as do its trends."], "members": [{"member": "e⁻ + Co(CO)3(NO) → Co(CO)2(NO)⁺ + CO + 2 e⁻", "note": "ωB97M-V is 0.97 eV from CCSD(T) for this value, so the main value is unsure. CCSD(T) is unsure, since its triples move it by 1.07 eV for this value. Its own record has more doubts.", "ωB97M-V": 8.47, "PBE0-D3(BJ)": 9.02, "r²SCAN-D4": 10.03, "B2GP-PLYP-D3(BJ)": 8.94, "CCSD(T)": 9.43}, {"member": "e⁻ + Rh(CO)3(NO) → Rh(CO)2(NO)⁺ + CO + 2 e⁻", "note": "ωB97M-V lies 0.49 eV outside the other functionals' range for this value, so the main value is unsure. In smaller compounds of transition metals where it did so, CCSD(T) usually lay towards the others. The double hybrid lies 0.70 eV outside the other functionals' range for this value. Either side may be wrong, as where one determinant describes a species badly.", "ωB97M-V": 8.71, "PBE0-D3(BJ)": 9.2, "r²SCAN-D4": 9.64, "B2GP-PLYP-D3(BJ)": 10.33}, {"member": "e⁻ + Ir(CO)3(NO) → Ir(CO)2(NO)⁺ + CO + 2 e⁻", "note": "ωB97M-V lies 0.44 eV outside the other functionals' range for this value, so the main value is unsure. In smaller compounds of transition metals where it did so, CCSD(T) usually lay towards the others.", "ωB97M-V": 9.61, "PBE0-D3(BJ)": 10.05, "r²SCAN-D4": 10.33, "B2GP-PLYP-D3(BJ)": 10.64}], "agreement": {"margin": 0.05, "all methods": {"on_each_member's_sign": {"agree": 3, "disagree": 0}, "on_each_pair's_order": {"agree": 2, "disagree": 1}}, "PBE0-D3(BJ) against ωB97M-V": {"on_each_member's_sign": {"agree": 3, "disagree": 0}, "on_each_pair's_order": {"agree": 3, "disagree": 0}, "mean_difference": 0.493, "mean_absolute_difference_as_percent_of_the_mean_size": 5.5, "mean_absolute_difference_in_changes_between_members_as_percent_of_their_mean_size": 9.6}, "r²SCAN-D4 against ωB97M-V": {"on_each_member's_sign": {"agree": 3, "disagree": 0}, "on_each_pair's_order": {"agree": 2, "disagree": 1}, "mean_difference": 1.07, "mean_absolute_difference_as_percent_of_the_mean_size": 12.0, "mean_absolute_difference_in_changes_between_members_as_percent_of_their_mean_size": 73.7}, "B2GP-PLYP-D3(BJ) against ωB97M-V": {"on_each_member's_sign": {"agree": 3, "disagree": 0}, "on_each_pair's_order": {"agree": 3, "disagree": 0}, "mean_difference": 1.04, "mean_absolute_difference_as_percent_of_the_mean_size": 11.6, "mean_absolute_difference_in_changes_between_members_as_percent_of_their_mean_size": 100.9}}}, {"quantity": "the threshold at 0 K of dissociative attachment, with the electron on what remains, in eV", "methods_and_checks": ["A threshold is the least energy that an electron has to bring for the parts at rest, with no barrier or resonance calculated, and a negative one means that the step gives out energy. Single points in PySCF, in a triple-zeta basis with diffuse functions (quadruple zeta for CCSD(T)), on ωB97X-D3(BJ) structures, with a shared spin–orbit shift and, unless the value is vertical, zero-point energy. A member may never have been made. Each ion has the lowest form that any start reached. Other isomers weren't searched for, and may lie lower. Thresholds of attachment aren't checked against measurements."], "members": [{"member": "e⁻ + Co(CO)3(NO) → Co(CO)2(NO)⁻ + CO", "note": "In ωB97M-V, Co(CO)3(NO) is a mixture of spins (⟨S²⟩ is 0.76, against 0.00 for a pure singlet), and no energy is corrected for that. In ωB97M-V, Co(CO)2(NO)⁻ is a mixture of spins (⟨S²⟩ is 1.39, against 0.75 for a pure doublet), and no energy is corrected for that.", "ωB97M-V": -0.36, "PBE0-D3(BJ)": -0.31, "r²SCAN-D4": -0.12, "B2GP-PLYP-D3(BJ)": -0.03, "CCSD(T)": -0.09}, {"member": "e⁻ + Rh(CO)3(NO) → Rh(CO)2(NO)⁻ + CO", "note": "The double hybrid lies 0.93 eV outside the other functionals' range for this value. Either side may be wrong, as where one determinant describes a species badly. In the reference determinant of B2GP-PLYP-D3(BJ), Rh(CO)2(NO)⁻ is a mixture of spins (⟨S²⟩ is 1.31, against 0.75 for a pure doublet), which makes B2GP-PLYP-D3(BJ) less sure.", "ωB97M-V": -1.05, "PBE0-D3(BJ)": -0.97, "r²SCAN-D4": -0.89, "B2GP-PLYP-D3(BJ)": 0.03}, {"member": "e⁻ + Ir(CO)3(NO) → Ir(CO)2(NO)⁻ + CO", "note": "In the reference determinant of B2GP-PLYP-D3(BJ), Ir(CO)2(NO)⁻ is a mixture of spins (⟨S²⟩ is 1.06, against 0.75 for a pure doublet), which makes B2GP-PLYP-D3(BJ) less sure.", "ωB97M-V": -0.89, "PBE0-D3(BJ)": -0.78, "r²SCAN-D4": -0.73, "B2GP-PLYP-D3(BJ)": -0.22}], "agreement": {"margin": 0.05, "all methods": {"on_each_member's_sign": {"agree": 1, "disagree": 0, "too_close_to_tell": 2}, "on_each_pair's_order": {"agree": 1, "disagree": 2}}, "PBE0-D3(BJ) against ωB97M-V": {"on_each_member's_sign": {"agree": 3, "disagree": 0}, "on_each_pair's_order": {"agree": 3, "disagree": 0}, "mean_difference": 0.08, "mean_absolute_difference_as_percent_of_the_mean_size": 10.4, "mean_absolute_difference_in_changes_between_members_as_percent_of_their_mean_size": 8.7}, "r²SCAN-D4 against ωB97M-V": {"on_each_member's_sign": {"agree": 3, "disagree": 0}, "on_each_pair's_order": {"agree": 3, "disagree": 0}, "mean_difference": 0.187, "mean_absolute_difference_as_percent_of_the_mean_size": 24.3, "mean_absolute_difference_in_changes_between_members_as_percent_of_their_mean_size": 11.6}, "B2GP-PLYP-D3(BJ) against ωB97M-V": {"on_each_member's_sign": {"agree": 1, "disagree": 0, "too_close_to_tell": 2}, "on_each_pair's_order": {"agree": 1, "disagree": 2}, "mean_difference": 0.693, "mean_absolute_difference_as_percent_of_the_mean_size": 90.4, "mean_absolute_difference_in_changes_between_members_as_percent_of_their_mean_size": 108.7}}}]}